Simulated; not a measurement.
{"material": "Cr(110) on Li₂O(110) (antifluorite structure)", "family": "metal films on oxides and halides", "design": {"metal": "Cr(110)", "substrate": "Li2O(110)"}, "interface": "Cr(110) on Li₂O(110) (antifluorite structure)", "metal_structure": "bcc", "model": "A clean film on a clean face, at 0 K. It is strained to a common cell with at least six of its atoms to a layer, and never to a smaller one or a multiple of that, even where the two lattices match, so it usually meets the face at many different sites. The work of adhesion is the work to part them, or twice the metal's surface energy if that is less. The contact angle follows from it by the Young–Dupré equation.", "method": "r²SCAN+rVV10 with PAW at 450 eV, in our DFT code. The learned potential PET-MAD searched for the face's reconstruction and the film's placing, and DFT relaxed the lowest that it found, with the ceramic's lower half held and the film's outer layers rigid. There is no dipole correction. Each material's crystal and surface energy, and an insulator's band edges, were calculated once beforehand, and aren't among this design's timed runs.", "check_against_measurements": {"summary": "The work of adhesion was compared with published wetting, mostly read at second hand (Harding 1970, Ogino 1973, Li 1992, Gladkikh 2015, and others). Nearly all is of liquid drops, whose works were divided by 0.78, the median ratio of the liquids' measured tensions to the calculated surface energies. On 46 pairs, changes were 0.73 J/m² off, against 0.84 for predicting none, but changes of substrate alone were no better than predicting none, and Fe, Co and Ni on silica came out about 1 J/m² too low. So the least change is supported only for a change of metal. A single contact angle, fitted to all pairs, does better, at 0.60. Pairs that reacted in the laboratory were left out, though some are allowed here, such as Ti on MgO. The angle was not scored, and the height and the barrier are unchecked. Three pairs that were found later, on Y₂O₃ and BaTiO₃, were missed by 0.4 to 0.6 J/m², and leave those figures nearly as they are. Only 16 of the listed crystals were compared, so the rest are unchecked, as are films of Sb, Bi and compounds.", "properties": {"work of adhesion": {"bar": "missed, with an error in a change of 0.73 J/m² where at most 0.45 was allowed, and 73% of signs right where 80% were needed", "least_change_taken_as_resolved": "0.8 J/m²"}}, "failed": {"a work of adhesion's change between two substrates": "an error in a change of 0.68 J/m², against a bar of 0.45 and 0.60 for predicting no change"}}, "known_limit": "The work to part is the strained film's, while the metal's surface energy is the unstrained one. The contact angle, the cap on the work of adhesion and any interface energy therefore mix the two, and may be biased where the strain changes the film's area by over 5%, as it does in this cell. The size of that bias wasn't calculated.", "warnings": ["This method makes chromium far too magnetic, with 2.4 to 2.8 μB inside test films and a lattice constant of 2.945 Å in our DFT code, and 2.7 μB and 2.950 Å for the crystal in VASP, against a measured 0.62 μB and 2.884 Å (as quoted by Harris-Lee et al. 2021, arXiv:2103.02532). Held nonmagnetic, in cells of other strains, its surface energy was a quarter higher, and its work to part about 0.1 J/m² higher on three oxides and 1.0 higher on one nitride. So its values needn't be real chromium's.", "The pair was screened for reactions by a potential with no spin, which can miss this metal's."], "work_of_adhesion_J_per_m2": 1.73, "work_to_part_J_per_m2": 1.73, "work_to_part_before_sides_relax_J_per_m2": 2.26, "work_to_part_by_PET_MAD_J_per_m2": 1.47, "given_back_as_sides_relax_J_per_m2": {"film": 0.31, "ceramic": 0.22}, "contact_angle_degrees": 117, "metal_surface_energy_J_per_m2": 3.13, "ceramic_surface_energy_mean_of_both_faces_J_per_m2": 1.21, "first_layer_above_highest_ceramic_atom_angstrom": 2.1, "first_layer_to_nearest_ceramic_atom": {"Cr–Li": {"least_angstrom": 2.58, "mean_angstrom": 2.7, "film_atoms": 8, "film_atoms_near_the_least": 8, "near_means_within_angstrom": 0.35}, "Cr–O": {"least_angstrom": 2.01, "mean_angstrom": 2.81, "film_atoms": 8, "film_atoms_near_the_least": 2, "near_means_within_angstrom": 0.35}}, "in_the_top_angstrom_of_a_cell_of_the_bare_face": "2 Li and 1 O", "area_angstrom2": 44.1, "film_principal_strains": [-0.0514, -0.0514], "angle_as_laid_between_film_shortest_in_plane_bond_and_face_shortest_repeat_degrees": 0.0, "k_mesh": [5, 3, 1], "electron_barrier_with_HSE06_edges_eV": 2.94, "ceramic_HSE06_gap_on_its_mesh_eV": 6.67, "barrier_range_over_the_middle_atoms_eV": 0.25, "barrier_definition": "The bulk's HSE06 conduction edge, lined up on the electrostatic potential at the slab's middle atoms, less the slab's r²SCAN+rVV10 Fermi level. The range is the span of those atoms' line-ups. That span is between single sites of a thin, relaxed slab, and isn't the mean's error. In 173 test designs the innermost atoms alone moved the mean by at most about 0.25 eV.", "bulk_HSE06_and_r2SCAN_edges_seconds_on_16_CPUs": 6, "structure_relaxed_by_PET_MAD": {"cell_angstrom": [[3.226, 4.562, 0.0], [-6.452, 4.562, 0.0], [0.0, 0.0, 27.433]], "elements": ["Li", "Li", "Li", "Li", "Li", "Li", "O", "O", "O", "Li", "Li", "Li", "O", "O", "O", "Li", "Li", "Li", "Li", "Li", "Li", "Li", "Li", "Li", "O", "O", "O", "Li", "Li", "Li", "Li", "Li", "Li", "O", "O", "O", "Li", "Li", "Li", "Li", "Li", "Li", "O", "O", "O", "Li", "Li", "Li", "O", "O", "O", "Li", "Li", "Li", "Cr", "Cr", "Cr", "Cr", "Cr", "Cr", "Cr", "Cr", "Cr", "Cr", "Cr", "Cr", "Cr", "Cr", "Cr", "Cr", "Cr", "Cr", "Cr", "Cr", "Cr", "Cr", "Cr", "Cr", "Cr", "Cr", "Cr", "Cr", "Cr", "Cr", "Cr", "Cr"], "positions_angstrom": [[-1.612, 5.588, 5.5], [-4.838, 5.588, 5.5], [1.613, 5.588, 5.5], [-4.839, 3.53, 5.501], [1.613, 3.53, 5.501], [-1.613, 3.53, 5.501], [-3.225, 4.559, 5.582], [-3.225, 9.121, 5.582], [0.001, 4.559, 5.582], [-3.227, 7.979, 7.095], [-0.001, 3.417, 7.095], [-3.227, 3.417, 7.095], [-1.613, 6.841, 7.055], [-4.839, 6.841, 7.055], [-1.613, 2.279, 7.055], [-3.225, 5.702, 7.096], [0.0, 1.14, 7.096], [0.0, 5.702, 7.096], [-1.613, 5.702, 8.714], [-4.839, 5.702, 8.714], [-1.613, 1.14, 8.714], [-4.839, 3.421, 8.714], [1.613, 3.421, 8.714], [-1.613, 3.421, 8.714], [-3.226, 4.562, 8.714], [0.0, 0.0, 8.714], [0.0, 4.562, 8.714], [-3.217, 7.984, 10.312], [-0.002, 3.425, 10.292], [-3.234, 3.424, 10.307], [-3.218, 5.705, 10.31], [0.001, 1.142, 10.293], [-0.01, 5.708, 10.315], [-1.612, 6.844, 10.388], [1.613, 2.279, 10.346], [-1.611, 2.285, 10.346], [-1.62, 5.686, 11.969], [-4.838, 5.69, 11.895], [-1.604, 1.127, 11.899], [-4.832, 3.445, 11.968], [1.602, 3.442, 11.898], [-1.615, 3.441, 11.896], [-3.226, 4.565, 11.987], [-6.447, 4.544, 11.962], [-0.004, 4.587, 11.961], [-3.268, 7.982, 13.569], [-0.023, 3.426, 13.496], [-3.174, 3.403, 13.592], [-1.611, 6.846, 13.75], [1.548, 2.294, 13.483], [-1.545, 2.275, 13.483], [-3.28, 5.731, 13.591], [0.025, 1.146, 13.496], [0.04, 5.714, 13.568], [-3.627, 9.165, 15.981], [-6.918, 11.353, 15.838], [-1.825, 11.413, 15.409], [-5.218, 13.64, 15.937], [-4.622, 11.404, 15.409], [-1.231, 9.171, 15.938], [-6.045, 9.087, 15.98], [-2.753, 6.897, 15.838], [-5.257, 10.277, 17.836], [-2.002, 7.971, 17.833], [-3.591, 12.509, 17.799], [-0.438, 10.294, 17.792], [-2.854, 10.301, 17.8], [-6.008, 12.52, 17.792], [-4.415, 7.972, 17.836], [-7.669, 10.281, 17.833], [-3.628, 9.122, 19.85], [-6.854, 11.403, 19.85], [-2.015, 11.403, 19.85], [-5.241, 13.684, 19.85], [-4.434, 11.404, 19.85], [-1.209, 9.122, 19.85], [-6.047, 9.122, 19.85], [-2.821, 6.842, 19.85], [-5.241, 10.263, 21.933], [-2.015, 7.982, 21.933], [-3.628, 12.544, 21.933], [-0.402, 10.263, 21.933], [-2.821, 10.263, 21.933], [-6.047, 12.544, 21.933], [-4.434, 7.982, 21.933], [-7.66, 10.263, 21.933]]}, "structure_relaxed_by_DFT": {"cell_angstrom": [[3.226, 4.562, 0.0], [-6.452, 4.562, 0.0], [0.0, 0.0, 27.433]], "elements": ["Li", "Li", "Li", "Li", "Li", "Li", "O", "O", "O", "Li", "Li", "Li", "O", "O", "O", "Li", "Li", "Li", "Li", "Li", "Li", "Li", "Li", "Li", "O", "O", "O", "Li", "Li", "Li", "Li", "Li", "Li", "O", "O", "O", "Li", "Li", "Li", "Li", "Li", "Li", "O", "O", "O", "Li", "Li", "Li", "O", "O", "O", "Li", "Li", "Li", "Cr", "Cr", "Cr", "Cr", "Cr", "Cr", "Cr", "Cr", "Cr", "Cr", "Cr", "Cr", "Cr", "Cr", "Cr", "Cr", "Cr", "Cr", "Cr", "Cr", "Cr", "Cr", "Cr", "Cr", "Cr", "Cr", "Cr", "Cr", "Cr", "Cr", "Cr", "Cr"], "positions_angstrom": [[-1.612, 5.588, 5.5], [-4.838, 5.588, 5.5], [1.613, 5.588, 5.5], [-4.839, 3.53, 5.501], [1.613, 3.53, 5.501], [-1.613, 3.53, 5.501], [-3.225, 4.559, 5.582], [-3.225, 9.121, 5.582], [0.001, 4.559, 5.582], [-3.227, 7.979, 7.095], [-0.001, 3.417, 7.095], [-3.227, 3.417, 7.095], [-1.613, 6.841, 7.055], [-4.839, 6.841, 7.055], [-1.613, 2.279, 7.055], [-3.225, 5.702, 7.096], [0.0, 1.14, 7.096], [0.0, 5.702, 7.096], [-1.613, 5.702, 8.714], [-4.839, 5.702, 8.714], [-1.613, 1.14, 8.714], [-4.839, 3.421, 8.714], [1.613, 3.421, 8.714], [-1.613, 3.421, 8.714], [-3.226, 4.562, 8.714], [0.0, 0.0, 8.714], [0.0, 4.562, 8.714], [-3.211, 7.981, 10.323], [-0.001, 3.426, 10.304], [-3.241, 3.424, 10.325], [-3.21, 5.7, 10.325], [0.001, 1.136, 10.304], [-0.015, 5.705, 10.323], [-1.613, 6.843, 10.364], [1.614, 2.278, 10.318], [-1.614, 2.284, 10.318], [-1.617, 5.689, 11.998], [-4.833, 5.691, 11.895], [-1.61, 1.128, 11.9], [-4.834, 3.435, 11.998], [1.61, 3.435, 11.9], [-1.618, 3.433, 11.895], [-3.226, 4.562, 11.972], [-6.447, 4.542, 11.932], [-0.004, 4.583, 11.932], [-3.274, 7.976, 13.569], [-0.025, 3.427, 13.466], [-3.164, 3.412, 13.592], [-1.613, 6.843, 13.715], [1.558, 2.292, 13.444], [-1.558, 2.271, 13.444], [-3.287, 5.712, 13.592], [0.025, 1.136, 13.466], [0.048, 5.71, 13.569], [-3.637, 9.186, 15.992], [-6.906, 11.346, 15.865], [-1.915, 11.436, 15.435], [-5.238, 13.641, 15.949], [-4.535, 11.375, 15.435], [-1.212, 9.17, 15.949], [-6.038, 9.064, 15.992], [-2.768, 6.904, 15.863], [-5.251, 10.276, 18.019], [-2.012, 7.991, 18.03], [-3.614, 12.515, 17.999], [-0.412, 10.285, 17.997], [-2.835, 10.296, 17.999], [-6.037, 12.526, 17.997], [-4.424, 7.973, 18.018], [-7.663, 10.259, 18.03], [-3.628, 9.125, 20.139], [-6.854, 11.406, 20.139], [-2.015, 11.406, 20.139], [-5.241, 13.687, 20.139], [-4.434, 11.406, 20.139], [-1.209, 9.125, 20.139], [-6.047, 9.125, 20.139], [-2.821, 6.844, 20.139], [-5.241, 10.265, 22.221], [-2.015, 7.984, 22.221], [-3.628, 12.546, 22.221], [-0.402, 10.265, 22.221], [-2.821, 10.265, 22.222], [-6.047, 12.546, 22.222], [-4.434, 7.984, 22.222], [-7.66, 10.265, 22.222]]}, "run_times": ["search of a film's placings with PET-MAD (86 atoms): 91 s on 16 vCPUs (AMD EPYC).", "r²SCAN+rVV10 relaxation of a slab in our DFT code, 8 runs (32 to 86 atoms): 35 to 526 s each on 16 vCPUs (AMD EPYC, Intel Xeon).", "r²SCAN+rVV10 levels of a slab in our DFT code (86 atoms): 112 s on 16 vCPUs (AMD EPYC)."]}